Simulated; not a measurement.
{"formula": "Ca3GeO", "space_group": "Pm-3m", "property": "point defect", "of": {"defect": "O on Ge's site"}, "method": {"name": "HSE06 supercell at one k-point, with the atoms held where r²SCAN left them after a search in PBEsol, and corrected for its size", "program": "VASP 6.6.1, with our DFT code for the band gap and the permittivities, our DFT code for the step to the valence-band top, and pydefect 0.10.1 for the correction", "known_error": "This sort of defect wasn't checked systematically, but donors' levels deeper than 0.1 eV were 0.3 eV from measured ones on average, and anion vacancies' 0.5 eV. Any check of this hybrid's levels against measurement, here or in the notes, used r²SCAN's step from the supercell's highest filled level to the valence-band top. None was repeated with the hybrid's own step, which is used here. That step is calculated in our DFT code, and is taken to be the same in VASP."}, "notes": ["Charges from +2 to 0 were calculated, in a supercell of 50 atoms whose images lie 10.5 Å apart. There, at one mean-value k-point, away from Γ, VASP relaxed eight defect structures with PBEsol, and then, with r²SCAN, the best at each charge that the defect held. A relaxation stops, often at its first step in the second functional, once it is predicted to gain under 4 meV more in the first or 8 meV in the second, and that gain is counted. One that runs out of steps may have up to 50 meV left. The size correction (after Kumagai and Oba) uses a static permittivity of 31, from our DFT code's perturbation theory with r²SCAN. That functional gives this crystal a direct gap of only 0.24 eV, so the permittivity is a rough one, from a coarse k-mesh that avoids the points of high symmetry.", "Only the nearest neighbours are listed, so longer bonds may be left out.", "The remaining notes are on the crystal's structure and ground state.", "A measured crystal that otherwise matches it is reported with a distortion to a lower symmetry, which the calculated one lacks."], "caution": "Some of these results are doubtful; see the notes after them.", "structure": {"cell": {"a": 4.705}, "sites": [["Ca", "3c", 0, 0.5, 0.5], ["Ge", "1a", 0, 0, 0], ["O", "1b", 0.5, 0.5, 0.5]], "relaxed_in": "r²SCAN", "starting_structure": "a calculated one from the Materials Project"}, "values": {"host_band_gap_eV": 0.49, "stable_charges": [1, 0], "further_charges_may_be_stable": true, "transition_levels": [{"charges": "+1/0", "above_valence_band_eV": 0.23, "below_conduction_band_eV": 0.25}]}, "ground_state": {"method": "r²SCAN", "program": "our DFT code", "energy_above_hull_meV_per_atom": 0, "magnetic_order": "none"}, "notes_on_the_results": {"notes": ["VASP then ran HSE06 on three of the defect's structures and on the perfect cell, with the atoms held. Those are the states that were stable in r²SCAN or might become so, and the hybrid hasn't tested any other charge. The valence-band top is the perfect cell's highest level, moved by HSE06's own step from its k-point to the true top, and the gap of 0.5 eV is HSE06's by our DFT code. The step from the perfect cell's highest filled level to the valence-band top is 0.68 eV, by two HSE06 runs in our DFT code on r²SCAN's structures: the perfect supercell at its one k-point, and the crystal's own cell on a k-mesh. Having only one k-point shifts that level, usually downwards through the exact exchange, and counting the step from it cancels that error.", "As the Fermi level rises through the gap, the defect's charge goes from +1 to 0. (+1/0) lies 0.23 eV above the valence-band top and 0.25 eV below the conduction-band bottom. No negative state was found to be stable in the gap.", "Counting from the valence-band top, the study from r²SCAN's energies, in the same gap, has (+1/0) at 0.23 eV.", "At a charge of +1, with one unpaired electron and 31% of the atoms' spin on one O and one Ca, it has 5 Ca at 2.23 to 2.51 Å, where Ge had 12 Ca at 3.33 Å, and lies 1.5 Å off the site. At a charge of 0, it has 5 Ca at 2.19 to 2.46 Å, where Ge had 12 Ca at 3.33 Å, and lies 1.7 Å off the site.", "No run was made at a negative charge, since the search stops where PBEsol shows no level of the defect's own for more electrons, so such a state isn't ruled out.", "Another form of this crystal is 2 meV per atom lower, so this one may be unstable to a distortion that this supercell can't hold.", "The remaining notes are on the crystal's structure and ground state.", "In r²SCAN, a gap as narrow as this crystal's is often half the real one, or less."]}, "run_times": {"this_property": ["Our DFT code, r²SCAN single point (5 atoms, 5×5×5 k-mesh): 4 s on 4 vCPUs (AMD EPYC).", "Our DFT code, HSE06 single point (5 atoms, 128 k-points): 9 s on 16 vCPUs (AMD EPYC).", "Our DFT code, HSE06 single point with band energies (5 atoms, 128 k-points, bands at 2 k-points): 20 s on 16 vCPUs (AMD EPYC).", "Our DFT code, r²SCAN single point with band energies (5 atoms, 256 k-points, bands at 4 k-points): 6 s on 4 vCPUs (AMD EPYC).", "Our DFT code, r²SCAN DFPT permittivity and Born charges with their ground state (5 atoms, 5×5×5 k-mesh): 36 s on 4 vCPUs (AMD EPYC).", "Our DFT code, r²SCAN DFPT Γ-point phonons with their ground state (5 atoms, 5×5×5 k-mesh): 2.2 min on 4 vCPUs (AMD EPYC).", "pydefect, finite-size charge corrections, 8 runs: 2 to 3 s each on 4 vCPUs (AMD EPYC), summing to 18 s.", "Our DFT code, HSE06 single point of the perfect supercell for the step to the valence-band top (50 atoms, 1 k-point): 27 s on 16 vCPUs (Intel Xeon).", "Our DFT code, HSE06 single point with band edges for the step to the valence-band top (5 atoms, 216 k-points): 9 s on 16 vCPUs (Intel Xeon).", "Its runs, timed or not, include those on the perfect crystal, and the semilocal search for the defect's structures."]}}